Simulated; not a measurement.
{"material": "amorphous Si₀.₇Ba₀.₃O₁.₇ on GaN", "family": "amorphous insulators on GaN and silicon carbide", "design": {"channel": "GaN", "host": "Si", "guest": "Ba", "share": 0.3, "nitrogen": 0}, "what": "band alignment of amorphous Si₀.₇Ba₀.₃O₁.₇ on GaN(0001)", "method": "The line-up is the mean of 10 stacks in r²SCAN, and the insulator's edges are the median of 6 vibrating cells in dielectric-dependent PBE0. All were quenched with the learned potential PET-MAD. The channel's edges are HSE06's, with spin–orbit coupling. The code is our DFT code, but for the channel's lattice and spin–orbit shift and the permittivity, which are VASP's. The interfaces are abrupt, with no interlayer. A stack has a gap if r²SCAN gives it over 0.3 eV at its one k-point. The others are averaged in, and the barriers are unsound if they are the majority. The optical permittivity is from r²SCAN in VASP.", "check_against_measurements": {"summary": "Barriers for holes were compared with 18 photoemission values from three groups, mostly of simple oxides on GaN. A change of insulator within one group's values was 0.63 eV off, against 1.03 eV for predicting no change, but among the metal oxides alone it was hardly better than predicting no change. Barriers for electrons failed the same check (1.6 eV off, no better than no change), and oxynitrides, the interface's own dipole and the other properties are unchecked.", "properties": {"barrier for holes": {"bar": "missed, with an error in a change of 0.63 eV, where 0.5 was allowed and predicting no change gives 1.03", "least_change_taken_as_resolved": "0.65 eV"}}, "failed": {"barrier for electrons": "an error in a change of 1.63 eV, against a bar of 0.50 and 1.60 for predicting no change"}}, "known_limit": "Against 12 measured cases on GaN and SiC, ten of this method's conduction edges were within about 0.8 eV, as often high as low. MgO's was about 3 eV too low, and that of an oxide of Al and Ti 1.5 eV too high. So a change in the barrier for electrons between insulators was no better than predicting none.", "caveats": ["By our own rule, a cell is partly crystallised if its cations' strongest Bragg peak is over half a perfect crystal's. Glassy ones have 0.15 to 0.4 of it, and some lie between.", "The hybrid's gaps of these glasses can miss those of real films by about 2 eV either way. Silica's is 9.9 eV against a measured 8.9 (Afanas'ev and Stesmans, 2000), and MgO's barriers on GaN are 2.3 eV for holes and 0.1 for electrons, against a measured 1.2 and 2.8 (Supardan and colleagues, 2019)."], "against_photoemission": "This very pair wasn't compared. In the check's SiO₂ on GaN, the barrier for holes is within 0.1 eV of the median of 2 series of measurements (whose values span 1.2 eV). This design may miss by another amount.", "percent_of_stacks_with_a_gap": 100.0, "channel_gap_ev": 3.154, "values": {"electron_barrier_ev": 2.881, "hole_barrier_ev": 1.634, "insulator_gap_ev": 7.669, "density_g_cm3": 3.328, "optical_permittivity": 2.449}, "standard_errors_of_sampling": {"electron_barrier_ev": 0.132, "hole_barrier_ev": 0.152, "insulator_gap_ev": 0.131, "density_g_cm3": 0.059, "optical_permittivity": 0.029}, "partly_crystallised_but_counted_with_the_rest": {"stacks": "0 of 10", "cells_of_the_glass": "0 of 6"}, "definitions": "The barrier for holes is the channel's valence edge less the insulator's, and that for electrons is the insulator's conduction edge less the channel's. By our own rule, the glass's valence edge passes over one filled level for every 20 anions, which in oxides usually puts it 0.2 to 0.7 eV under the highest, and with nitrogen can put it further. Its conduction edge passes over up to as many empty levels that are spread over fewer than ten atoms.", "run_times": ["r²SCAN and HSE06 on the channel's crystal in our DFT code (4 atoms): 11 s on 16 vCPUs (Intel Xeon).", "melt, quench and vibrations of the glass with PET-MAD, 6 runs (108 atoms): 2,152 to 2,339 s each on 4 vCPUs (AMD EPYC).", "r²SCAN relaxation of the glass in our DFT code, 6 runs (108 atoms): 234 to 599 s each on 16 vCPUs (AMD EPYC).", "levels of the glass in our DFT code, once with HSE06 and twice with dielectric-dependent PBE0, 6 runs (108 atoms): 282 to 669 s each on 16 vCPUs (AMD EPYC, Intel Xeon).", "melt and quench of the insulator on the channel with PET-MAD, 10 runs (293 atoms): 601 to 5,399 s each on 16 vCPUs (AMD EPYC, Intel Xeon).", "r²SCAN relaxation of the stack in our DFT code, 10 runs (383 atoms): 411 to 1,844 s each on 16 vCPUs (AMD EPYC, Intel Xeon)."]}